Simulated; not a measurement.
{"formula": "CuAlTe2", "space_group": "Pm", "property": "second-order optical susceptibility", "method": {"name": "r²SCAN perturbation theory to third order, for the electrons at low frequency with the ions held, on the structure from r²SCAN+rVV10", "program": "The DFT code, with our own scripts for the figures over directions", "known_error": "In our tests on CdTe, ZnGeP₂, GaAs and ZnO, whose gaps in r²SCAN are under 1.5 eV, the largest entries were 1.2, 1.2, 1.35 and 3.2 times those measured with infrared light (ZnO's by Zu et al., arXiv:2304.14532), and a smaller entry was far rougher."}, "notes": ["The response has local fields but no excitons, and keeps r²SCAN's own gap, which is about 1.1 eV on its k-mesh, though a mesh can miss the band edges.", "d is half of χ⁽²⁾, in Voigt's notation with x, y and z along a, b and c. Symmetry, and Kleinman's at low frequency, gives the entries that aren't listed, and all change sign in the inverted crystal.", "A powder's d is Kurtz and Perry's root mean square over orientations, which ignores phase matching. The largest d is a size, without its sign.", "Copper's filled 3d levels lie too high in r²SCAN, which often makes the gap far too narrow, so the electrons' response may be several times too large.", "A direction in square brackets is a lattice vector's.", "The values leave out spin–orbit coupling.", "The remaining notes are on the crystal's structure and ground state.", "r²SCAN+rVV10 puts Cu's and Ag's filled d levels too high, so such a compound's gap is typically 0.6 to 1.1 eV too narrow, and can close.", "With spin–orbit coupling a gap in r²SCAN+rVV10 is usually too narrow, so it needn't be nearer the real one than the gap without."], "structure": {"cell": {"a": 4.091, "b": 4.085, "c": 6.309, "beta": 90.81}, "sites": [["Cu", "1a", 0, 0, 0], ["Al", "1b", 0.4561, 0.5, 0.9987], ["Te", "1a", 0.4845, 0, 0.7301], ["Te", "1b", 0.9565, 0.5, 0.2677]], "relaxed_in": "r²SCAN+rVV10", "starting_structure": "a calculated one from the Alexandria database"}, "values": {"powder_d_pm_per_V": 19.5, "largest_d_with_pump_and_harmonic_polarised_alike_pm_per_V": 35.8, "light_polarised_for_that_d": "along [201]", "d_pm_per_V": {"d32": -20.5, "d31": 16.0, "d11": 14.2, "d13": 11.9, "d12": 3.91, "d33": -0.74}, "refractive_indices_for_light_polarised": {"at θ = 8° from z and φ = 0° from x": 2.578, "along b": 2.848, "at θ = 82° from z and φ = 180° from x": 2.869}, "miller_ratio_pm_per_V": 0.066}, "measured": ["Measured on CuAlTe2 (chalcopyrite, I-42d): refractive index 3.3."], "ground_state": {"method": "r²SCAN+rVV10", "program": "dft", "energy_above_hull_meV_per_atom": 55, "magnetic_order": "none"}, "notes_on_the_results": {"notes": ["Miller's ratio is the powder's d over the cube of the mean linear susceptibility. The run bounds its own numerical error at 0.03 pm/V in an entry of d.", "The remaining notes are on the crystal's structure and ground state.", "The crystal lies 55 meV per atom above another structure of this formula, a measured one (COD 1542203) in space group I-42d."]}, "run_times": {"this_property": ["r²SCAN DFPT Raman tensors and χ⁽²⁾ with their ground state (4 atoms, 144 k-points, 1,521-point k-mesh for the density and further k-points of its own for the field's response): 7.1 min on 16 vCPUs (AMD EPYC)."]}}